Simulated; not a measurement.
{"formula": "In2Te2Se", "space_group": "Cc", "property": "dielectric response", "method": {"name": "r²SCAN perturbation theory for the field, and r²SCAN+rVV10 finite displacements for the vibrations, at 0 K", "program": "dft", "known_error": "In our tests against measurements, in r²SCAN, electronic permittivities of main-group and closed-shell compounds were typically 4% too high (65 crystals), and static ones under 20 were 4% off (85, mostly measured at room temperature)."}, "notes": ["In our tests on crystals that have gaps under 1.5 eV and no Pb or Bi, the electronic permittivity was up to 40% off.", "The indices and the reflectance, at normal incidence, hold well below the gap and above the vibrations, and the polarisability is by Clausius and Mossotti's relation. A single permittivity is a mean over directions, and the single index and the reflectance follow from the mean electronic permittivity. The principal indices are listed lowest first, and the birefringence is their spread.", "Tensors have x along a and y in the plane of a and b, and a Born tensor is that of the atom at its site's listed position, with a row for each direction of the field. An element's sites are numbered in the structure's order.", "The listed frequencies are harmonic, at Γ and transverse, with each degenerate set given once. Stability away from Γ wasn't calculated.", "The static permittivity is for a cell that keeps its shape, so it leaves out any part from a piezoelectric strain.", "The values leave out spin–orbit coupling.", "The remaining notes are on the crystal's structure and ground state.", "The gap in r²SCAN+rVV10 is typically 20 to 30% too narrow, by our tests.", "With spin–orbit coupling a gap in r²SCAN+rVV10 is usually too narrow, so it needn't be nearer the real one than the gap without."], "caution": "Some of these results are doubtful; see the notes after them.", "structure": {"cell": {"a": 7.445, "b": 12.829, "c": 7.536, "beta": 109.44}, "sites": [["In", "4a", 0, 0.0895, 0], ["In", "4a", 0.046, 0.2575, 0.5094], ["Te", "4a", 0.1494, 0.2773, 0.9034], ["Te", "4a", 0.1939, 0.076, 0.3937], ["Se", "4a", 0.1397, 0.4185, 0.3629]], "relaxed_in": "r²SCAN+rVV10", "starting_structure": "a calculated one, made by putting other elements into a structure from the Materials Project or the Crystallography Open Database and relaxing it with the learned potential PET-OMat"}, "values": {"static_permittivity": 12.4, "electronic_permittivity": 8.08, "ionic_permittivity": 4.35, "refractive_index": 2.84, "principal_refractive_indices": [2.804, 2.835, 2.888], "birefringence": 0.084, "reflectance_below_the_gap": 0.23, "electronic_polarisability_Å3_per_formula_unit": 28.5, "static_permittivity_tensor": [[11.2, 0, -1.3], [0, 11.3, 0], [-1.3, 0, 14.8]], "electronic_permittivity_tensor": [[8.19, 0, -0.15], [0, 7.86, 0], [-0.15, 0, 8.19]], "born_charges_e": [{"site": "In1", "mean": 2.78, "tensor": [[2.82, 0.44, -0.18], [-0.78, 2.7, -0.09], [-0.2, -0.09, 2.82]]}, {"site": "In2", "mean": 2.75, "tensor": [[2.81, 0.59, -0.01], [-0.56, 2.6, -0.38], [0.1, 0.54, 2.85]]}, {"site": "Te1", "mean": -1.69, "tensor": [[-2.09, -0.58, -0.3], [-0.51, -1.08, 0.43], [-0.26, 0.51, -1.91]]}, {"site": "Te2", "mean": -1.81, "tensor": [[-0.97, -0.13, 0.58], [0.03, -2.28, 0.09], [0.45, -0.11, -2.16]]}, {"site": "Se", "mean": -2.03, "tensor": [[-2.56, -0.54, -0.09], [-0.59, -1.93, 0.23], [-0.1, 0.02, -1.61]]}], "infrared_active_frequencies_cm-1": [32, 32, 41, 51, 54, 56, 63, 66, 74, 77, 83, 115, 132, 134, 137, 145, 149, 152, 156, 157, 158, 164, 166, 217, 219, 222, 223], "permittivity_that_each_adds": [0.43, 0.0, 0.19, 0.16, 0.0, 0.67, 0.28, 0.07, 0.09, 0.01, 0.05, 0.05, 0.07, 0.03, 0.0, 0.6, 0.01, 0.48, 0.06, 0.4, 0.05, 0.08, 0.05, 0.14, 0.23, 0.0, 0.16], "other_optical_frequencies_cm-1": [], "highest_polar_longitudinal_frequency_cm-1": 236}, "ground_state": {"method": "r²SCAN+rVV10", "program": "dft", "energy_above_hull_meV_per_atom": 11, "magnetic_order": "none"}, "notes_on_the_results": {"notes": ["The least direct gap is only 1.30 eV in r²SCAN, whose gaps are usually too narrow, so the electronic permittivity and the figures that follow from it may be too large. In our tests r²SCAN's ε∞ was 7% above measurement in GaAs, but 29% in Cu₂O, whose band edge has d states.", "Of the 4.35 that the ions add to the mean permittivity, 0.67 comes from the vibration at 56 cm⁻¹ (kinetic energy 58% Se, 26% In and 16% Te), 0.60 from that at 145 cm⁻¹ (57% Te and 41% In) and 0.48 from that at 152 cm⁻¹ (50% Te and 49% In). The lowest vibration that adds 0.1 or more is at 32 cm⁻¹ (39% In, 35% Te and 26% Se), and adds 0.43. The polar vibrations' mean frequency, weighted by what each adds and taken over inverse squares, is 65 cm⁻¹.", "The lowest optical vibration's kinetic energy is 39% In, 35% Te and 26% Se, and the highest one's 49% Se and 49% In."]}, "run_times": {"this_property": ["r²SCAN+rVV10 finite-difference Γ-point phonons with their ground state (10 atoms, 84 k-points): 3.0 min on 16 vCPUs (AMD EPYC).", "r²SCAN DFPT permittivity and Born charges with their ground state (10 atoms, 84 k-points, 288-point k-mesh for the density and further k-points of its own for the field's response): 2.4 min on 16 vCPUs (AMD EPYC).", "Together these used 86 vCPU-minutes."]}}